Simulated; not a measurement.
{"formula": "Mg3Ni4Ga2", "space_group": "C2/m", "property": "plasma frequency and Fermi velocity", "method": {"name": "r²SCAN", "program": "The DFT code and BoltzTraP2 26.3.1", "known_error": "In our tests on 28 metals, its plasma frequencies missed the measured ones by 13% in the median and were mostly too high, most of all in the magnets Fe and FeSn, at 1.7 and 2.6 times the measured."}, "notes": ["BoltzTraP2 interpolated the bands from 1139 irreducible k-points. The sums over the Fermi surface are at 300 K, without spin–orbit coupling. The plasma frequency is Drude's, unscreened. All electrons are taken to have one mean free path λ, which isn't calculated. Correlations that make electrons heavier are left out."], "structure": {"cell": {"a": 8.93, "b": 3.981, "c": 7.701, "beta": 98.63}, "sites": [["Mg", "2a", 0, 0, 0], ["Mg", "4i", 0.3779, 0, 0.6082], ["Ni", "4i", 0.0889, 0, 0.6329], ["Ni", "4i", 0.2721, 0, 0.9148], ["Ga", "4i", 0.3084, 0, 0.2308]], "relaxed_in": "r²SCAN", "starting_structure": "a calculated one from the Alexandria database"}, "values": {"plasma_frequency_eV": 4.97, "rms_fermi_velocity_1e5_m_per_s": 5.48, "resistivity_times_mean_free_path_1e-16_ohm_m2": 11.8, "lowest_plasma_frequency_eV": 3.71, "highest_plasma_frequency_eV": 6.42, "resistivity_times_mean_free_path_along_best_axis_1e-16_ohm_m2": 7.68, "resistivity_times_mean_free_path_along_worst_axis_1e-16_ohm_m2": 19.4}, "ground_state": {"method": "r²SCAN", "program": "dft", "energy_above_hull_meV_per_atom": 117, "magnetic_order": "none"}, "notes_on_the_results": {"notes": ["The plasma frequency is 6.42 eV along b, 4.39 at 13° from the normal to the bc plane and 3.71 at 13° from c, with a root mean square of 4.97. On their own k-mesh, these sums have 0.47 states per eV and atom at the Fermi level.", "The resistivity times λ is 7.68 × 10⁻¹⁶ Ω m² along b, 13.9 at 19° from the normal to the bc plane and 19.4 at 19° from c, with a harmonic mean of 11.8."]}, "run_times": {"this_property": ["r²SCAN single point with band energies, 5 runs (9 atoms, 300 k-points): from 16 s (bands at 163 k-points) to 30 s (bands at 1,139 k-points) on 16 vCPUs (Intel Xeon), summing to 1.7 min.", "BoltzTraP2, band interpolation and Boltzmann transport, 3 runs (9 atoms, 6 bands): from 7 s (163 irreducible k-points) to 12 s (1,139 irreducible k-points) on 4 vCPUs (AMD EPYC), summing to 26 s.", "Together these used 28 vCPU-minutes."]}}